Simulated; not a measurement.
{"material": "amorphous Zr₅₄La₂₅Si₂₁ oxide", "family": "amorphous high-κ oxides", "design": {"base": "Zr", "second": "La", "second_percent": 25, "third": "Si", "third_percent": 21, "fourth": null, "fourth_percent": 0, "nitrogen": 0}, "nominal_atomic_percent": {"La": 8.7, "O": 65.22, "Si": 7.3, "Zr": 18.78}, "method": "One cell of this glass, which learned potentials quenched from the melt and DFT then relaxed. One cell's values scatter about the glass's. Springs kept the hot anions from pairing. So fast a quench leaves more disorder than a real glass has, and the composition may really crystallise or unmix. VASP then calculated the cells in r²SCAN+rVV10 at one k-point, without spin. A cell counts as relaxed if no force is over 0.15 eV/Å. A learned potential proposes how the ions follow a strain or a field, and directions in which it slides are pinned. That can leave one cell's modulus a fifth too high. The moduli are Voigt's averages, an upper bound. Neighbours are counted within 1.32 times the cation's usual distance to its three nearest anions, and their means are over the cations. The mean bond length averages each kind of bond's median. The formation energy is from the elements' crystals and molecules, whose runs had their own cutoff and k-meshes, with no correction. The electrons' responses are plain r²SCAN's. The spectrum is of independent electrons on a finer mesh, with the empty bands raised by HSE06's shift. Tauc's line is fitted where α is 30,000 to 200,000 per cm, and no gap is given where it ends well below the cells' lowest transitions. The index is at 633 nm, from ε∞ in a finite field, with that spectrum's dispersion.", "check_against_measurements": {"summary": "Against measurements on dense films and bulk glasses of oxides and oxynitrides, this method's mean error, and its root-mean-square error in a change, were: density 1% low and 5% (45 cases); Young's modulus 18% low and 21% (29 cases); index 1% high and 3% (34 cases); dielectric constant κ 3% low and 37% (76 cases); Tauc gap 13% low and 23% (31 cases, and 1 with no value). Over amorphous materials of all sorts, they were 1% high and 2% for 50 bond lengths, and 1% high and 13% for 53 coordination numbers. No formation energy or thermal conductivity was compared.", "properties": {"density": {"bar": "met", "least_change_taken_as_resolved": "12%"}, "Young's modulus": {"bar": "missed, with an error in a change of 21% (23% among films), against a bar of 11% and 64% for predicting no change", "least_change_taken_as_resolved": "26%"}, "refractive index": {"bar": "missed, with an error in a change of 4.1% among films, against a bar of 3.5% and 19% for predicting no change", "least_change_taken_as_resolved": "7%"}, "dielectric constant κ": {"bar": "missed, with an error in a change of 37% (45% among films), against a bar of 15% and 90% for predicting no change", "least_change_taken_as_resolved": "57%"}, "Tauc gap": {"bar": "missed, with an error in a change of 23%, against a bar of 9% and 39% for predicting no change", "least_change_taken_as_resolved": "26%"}, "mean bond length": {"bar": "missed, with an error in a change of 2.7% among films, against a bar of 2% and 22% for predicting no change", "least_change_taken_as_resolved": "4%"}, "mean coordination number": {"bar": "missed, with an error in a change of 13% (15% among films), against a bar of 10% and 69% for predicting no change", "least_change_taken_as_resolved": "17%"}}}, "known_limit": "In the comparison with measurements, five of nine films with much La or Zr had a calculated κ of 1.6 to 1.8 times the measured one, though two of LaLuO₃ had a third too little. So a rise in κ that comes from adding either may not be real.", "atoms_in_the_cell": {"La": 8, "O": 64, "Si": 7, "Zr": 19}, "density_g_per_cm3": 5.022, "youngs_modulus_gpa": 83.95, "mean_coordination": 5.882, "mean_bond_length_angstrom": 2.153, "formation_energy_ev_per_atom": -3.563, "static_dielectric_constant": 18.137, "refractive_index": 1.998, "tauc_gap_ev": 5.34, "bulk_modulus_gpa": 95.907, "shear_modulus_gpa": 30.998, "electronic_dielectric_constant": 3.878, "hse06_gap_between_levels_at_gamma_ev": 4.525, "failures": [], "structure_from_the_learned_potential": {"cubic_cell_side_angstrom": 11.068, "positions_angstrom": {"La": [[6.139, 9.561, 7.504], [0.919, 7.603, 10.759], [8.039, 10.848, 4.211], [0.603, 9.133, 3.633], [4.71, 8.149, 0.158], [4.342, 1.243, 9.768], [10.564, 1.967, 4.975], [9.494, 0.045, 0.844]], "O": [[9.83, 3.761, 9.105], [1.068, 0.391, 4.454], [8.613, 8.693, 0.241], [6.275, 9.971, 5.119], [8.755, 8.956, 8.197], [6.042, 4.75, 4.809], [0.873, 6.443, 4.043], [0.949, 10.376, 7.895], [10.908, 2.265, 7.301], [8.412, 5.237, 1.71], [5.127, 7.11, 3.899], [10.779, 4.478, 0.677], [6.877, 7.373, 6.203], [8.333, 2.278, 7.57], [10.559, 7.101, 1.81], [3.126, 6.651, 7.282], [4.996, 10.01, 2.278], [6.367, 3.671, 2.252], [8.99, 5.83, 6.502], [2.737, 1.522, 2.404], [8.564, 2.711, 0.523], [1.248, 8.743, 5.937], [9.273, 9.398, 2.804], [7.305, 0.108, 1.8], [9.762, 10.846, 5.889], [6.641, 7.257, 1.552], [4.983, 5.439, 10.258], [1.53, 5.218, 9.845], [5.55, 10.42, 10.851], [3.394, 3.215, 0.224], [7.526, 5.573, 9.658], [4.621, 2.57, 4.121], [0.143, 7.316, 7.685], [0.641, 1.693, 0.673], [3.612, 10.683, 5.011], [9.873, 3.888, 3.592], [2.815, 8.338, 3.723], [0.941, 10.535, 1.912], [8.077, 6.668, 3.927], [0.039, 9.858, 10.538], [6.263, 8.089, 9.361], [1.782, 4.624, 2.168], [6.232, 0.857, 8.298], [9.948, 1.07, 9.458], [6.32, 3.356, 9.01], [3.024, 7.584, 9.79], [1.591, 2.285, 9.343], [3.425, 3.824, 8.147], [5.933, 2.7, 6.459], [7.337, 2.339, 4.321], [9.428, 1.322, 2.889], [2.742, 1.184, 6.796], [4.351, 8.501, 6.194], [3.954, 10.29, 8.34], [4.431, 5.201, 2.208], [5.189, 1.474, 1.084], [2.545, 0.191, 11.006], [1.641, 2.943, 5.213], [9.837, 6.396, 9.858], [2.566, 7.369, 1.312], [0.837, 4.888, 6.941], [3.197, 5.732, 5.029], [9.426, 8.198, 5.493], [5.484, 5.582, 7.786]], "Si": [[6.0, 3.112, 4.887], [9.738, 2.276, 8.405], [1.788, 0.688, 1.33], [6.721, 2.29, 7.802], [6.088, 4.996, 9.157], [8.308, 6.999, 5.542], [5.797, 11.028, 1.265]], "Zr": [[6.344, 5.703, 2.835], [3.345, 5.709, 9.019], [8.954, 4.543, 10.911], [2.757, 1.403, 4.58], [4.892, 6.453, 6.006], [10.986, 5.242, 2.624], [4.364, 3.109, 1.991], [8.166, 7.747, 9.651], [2.767, 10.104, 6.817], [1.895, 2.98, 7.318], [0.85, 0.305, 9.613], [1.567, 6.631, 6.036], [10.386, 9.28, 6.969], [8.337, 2.999, 2.522], [10.309, 5.579, 7.965], [8.636, 7.696, 2.026], [2.932, 6.369, 3.021], [4.652, 9.152, 4.133], [1.457, 3.579, 11.048]]}}, "structure_relaxed_by_dft": {"cubic_cell_side_angstrom": 11.036, "positions_angstrom": {"La": [[6.081, 9.54, 7.521], [0.906, 7.546, 10.742], [7.967, 10.83, 4.167], [0.563, 9.054, 3.609], [4.699, 8.178, 0.158], [4.285, 1.317, 9.704], [10.549, 1.942, 4.949], [9.5, 0.055, 0.824]], "O": [[9.835, 3.725, 9.109], [1.116, 0.331, 4.494], [8.576, 8.693, 0.218], [6.298, 9.869, 5.152], [8.692, 8.955, 8.15], [6.031, 4.743, 4.789], [0.876, 6.434, 4.054], [0.91, 10.364, 7.814], [10.891, 2.248, 7.28], [8.339, 5.24, 1.684], [5.115, 7.095, 3.885], [10.748, 4.509, 0.691], [6.86, 7.326, 6.195], [8.321, 2.252, 7.558], [10.529, 7.099, 1.836], [3.133, 6.581, 7.283], [5.064, 10.04, 2.307], [6.339, 3.645, 2.244], [8.973, 5.781, 6.474], [2.709, 1.533, 2.398], [8.573, 2.691, 0.508], [1.226, 8.709, 5.916], [9.205, 9.387, 2.784], [7.297, 0.289, 1.771], [9.68, 10.825, 5.846], [6.593, 7.267, 1.55], [5.008, 5.39, 10.249], [1.489, 5.184, 9.763], [5.564, 10.413, 10.81], [3.346, 3.261, 0.205], [7.543, 5.548, 9.568], [4.605, 2.582, 4.101], [0.128, 7.303, 7.684], [0.622, 1.677, 0.662], [3.707, 10.706, 5.03], [9.821, 3.863, 3.563], [2.816, 8.346, 3.747], [0.907, 10.505, 1.914], [8.053, 6.646, 3.906], [0.067, 9.786, 10.474], [6.236, 8.036, 9.339], [1.783, 4.628, 2.175], [6.19, 0.838, 8.257], [9.94, 1.024, 9.427], [6.321, 3.318, 9.008], [3.024, 7.513, 9.786], [1.595, 2.247, 9.314], [3.448, 3.74, 8.184], [5.922, 2.711, 6.448], [7.312, 2.311, 4.31], [9.449, 1.302, 2.893], [2.742, 1.205, 6.78], [4.304, 8.47, 6.192], [3.842, 10.275, 8.354], [4.42, 5.201, 2.189], [5.117, 1.509, 1.031], [2.548, 0.179, 10.992], [1.644, 2.947, 5.183], [9.814, 6.375, 9.855], [2.546, 7.403, 1.348], [0.839, 4.874, 6.922], [3.194, 5.713, 5.015], [9.427, 8.149, 5.464], [5.472, 5.521, 7.755]], "Si": [[5.983, 3.105, 4.873], [9.726, 2.248, 8.393], [1.773, 0.681, 1.333], [6.709, 2.27, 7.782], [6.094, 4.96, 9.124], [8.294, 6.964, 5.521], [5.794, 0.03, 1.239]], "Zr": [[6.333, 5.68, 2.819], [3.357, 5.649, 9.025], [8.922, 4.541, 10.881], [2.773, 1.408, 4.569], [4.892, 6.425, 5.993], [10.957, 5.234, 2.648], [4.322, 3.131, 1.974], [8.148, 7.726, 9.602], [2.739, 10.083, 6.757], [1.891, 2.978, 7.294], [0.881, 0.264, 9.558], [1.571, 6.618, 6.041], [10.324, 9.279, 6.939], [8.303, 2.94, 2.499], [10.288, 5.556, 7.956], [8.591, 7.688, 1.998], [2.932, 6.364, 3.022], [4.659, 9.133, 4.132], [1.404, 3.557, 10.996]]}}, "run_times": ["melt and quench on the learned potential PET-MAD-S 1.6 (with VASP's single points, to correct its pressure), 6 runs (98 to 103 atoms): 3,478 to 8,975 s each on 4 vCPUs (AMD EPYC, Intel Xeon).", "r²SCAN+rVV10 relaxation in VASP, 6 runs (98 to 103 atoms): 668 to 2,312 s each on 16 vCPUs (AMD EPYC).", "r²SCAN response to a field in VASP, 4 runs (98 to 103 atoms): 1,569 to 3,627 s each on 16 vCPUs (AMD EPYC, Intel Xeon).", "r²SCAN+rVV10 force constants in VASP, 4 runs (98 to 103 atoms): 704 to 989 s each on 16 vCPUs (AMD EPYC, Intel Xeon).", "r²SCAN+rVV10 elastic constants in VASP, 6 runs (98 to 103 atoms): 948 to 2,151 s each on 16 vCPUs (AMD EPYC, Intel Xeon).", "HSE06 levels in VASP, 4 runs (98 to 103 atoms): 318 to 690 s each on 16 vCPUs (AMD EPYC, Intel Xeon).", "r²SCAN optical spectrum in VASP, 4 runs (98 to 103 atoms): 918 to 1,466 s each on 16 vCPUs (AMD EPYC, Intel Xeon)."]}